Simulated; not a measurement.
{"formula": "Ag", "space_group": "Fm-3m", "property": "Bader charges", "method": {"name": "r²SCAN, with Bader's analysis of the density", "program": "our DFT code", "known_error": "In our tests on over 100 crystals, our DFT code's and VASP's mean charges of an element differed by 0.01 e in the median, and by about 0.3 e at most, in perchlorates, where our DFT code's match a calculation with all the electrons."}, "notes": ["A Bader charge is not an oxidation state: in a salt it's usually smaller, and in an alloy it also counts how the atoms share the space.", "Our own script averages the atoms' charges, and gives any maximum of the density on a bond between two like atoms of a non-metal or metalloid to those atoms.", "Electrons between the atoms, as in an electride, count as an atom's unless the density has a maximum there."], "values": {"mean_charges_e": {"Ag": 0.0}, "mean_basin_volumes_Å3": {"Ag": 17.3}}, "structure": {"cell": {"a": 4.105}, "sites": [["Ag", "4a", 0, 0, 0]], "relaxed_in": "r²SCAN", "starting_structure": "a measured one from the Crystallography Open Database"}, "ground_state": {"method": "r²SCAN", "program": "our DFT code", "energy_above_hull_meV_per_atom": 0, "magnetic_order": "none"}, "run_times": {"this_property": ["Our DFT code, r²SCAN single point with Bader charges (1 atom, 23×23×23 k-mesh): 2 s on 4 vCPUs (AMD EPYC)."]}}